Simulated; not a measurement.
{"formula": "Ba2Pt4In3Bi", "space_group": "P-4m2", "property": "plasma frequency and Fermi velocity", "method": {"name": "r²SCAN", "program": "The DFT code and BoltzTraP2 26.3.1", "known_error": "In our tests on 28 metals, its plasma frequencies missed the measured ones by 13% in the median and were mostly too high, most of all in the magnets Fe and FeSn, at 1.7 and 2.6 times the measured."}, "notes": ["BoltzTraP2 interpolated the bands from 216 irreducible k-points. The sums over the Fermi surface are at 300 K, without spin–orbit coupling. The plasma frequency is Drude's, unscreened. All electrons are taken to have one mean free path λ, which isn't calculated. Correlations that make electrons heavier are left out."], "values": {"plasma_frequency_eV": 3.74, "rms_fermi_velocity_1e5_m_per_s": 6.09, "resistivity_times_mean_free_path_1e-16_ohm_m2": 22.0, "lowest_plasma_frequency_eV": 1.93, "highest_plasma_frequency_eV": 4.38, "resistivity_times_mean_free_path_along_best_axis_1e-16_ohm_m2": 16.2, "resistivity_times_mean_free_path_along_worst_axis_1e-16_ohm_m2": 77.9}, "structure": {"cell": {"a": 4.86, "c": 10.581}, "sites": [["Ba", "2g", 0, 0.5, 0.2366], ["Pt", "1a", 0, 0, 0], ["Pt", "1b", 0.5, 0.5, 0], ["Pt", "2g", 0, 0.5, 0.6283], ["In", "1c", 0.5, 0.5, 0.5], ["In", "2g", 0, 0.5, 0.8833], ["Bi", "1d", 0, 0, 0.5]], "relaxed_in": "r²SCAN", "starting_structure": "a calculated one from the Alexandria database"}, "ground_state": {"method": "r²SCAN", "program": "dft", "energy_above_hull_meV_per_atom": 36, "magnetic_order": "none"}, "notes_on_the_results": {"notes": ["The plasma frequency is 4.38 eV in the ab plane and 1.93 along c, with a root mean square of 3.74. On their own k-mesh, these sums have 0.36 states per eV and atom at the Fermi level.", "The resistivity times λ is 16.2 × 10⁻¹⁶ Ω m² in the ab plane and 77.9 along c, with a harmonic mean of 22.0."]}, "run_times": {"this_property": ["r²SCAN single point with band energies (10 atoms, 192 k-points, bands at 40 k-points): 37 s on 4 vCPUs (AMD EPYC).", "r²SCAN single point with band energies, 4 runs (10 atoms, 192 k-points): from 15 s (bands at 92 k-points) to 41 s (bands at 320 k-points) on 16 vCPUs (AMD EPYC), summing to 1.9 min.", "BoltzTraP2, band interpolation and Boltzmann transport, 3 runs (10 atoms, 6 bands): from 4 s (40 irreducible k-points) to 6 s (216 irreducible k-points) on 4 vCPUs (AMD EPYC), summing to 15 s.", "Together these used 34 vCPU-minutes."]}}